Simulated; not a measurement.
{"formula": "Ba2Cu2Cd2S5", "space_group": "C2/m", "property": "infrared spectrum", "method": {"name": "r²SCAN, from the harmonic vibrations at Γ and the Born charges", "program": "dft", "known_error": "In our tests of r²SCAN on 200 measured infrared and Raman lines of 41 crystals, half of the frequencies were within 1.6% and nine in ten within 7%, soft ones worst, but no intensity was compared with a measurement."}, "notes": ["By symmetry, the optical modes are 10Ag + 5Bg, seen in Raman spectra alone; and 5Au + 10Bu, seen in infrared spectra alone.", "Only a few kinds of bond are examined in naming a mode's motion, so it may also stretch others.", "The lines are at their harmonic, transverse frequencies. Stability away from Γ wasn't calculated. Intensities are areas, averaged over directions and for a mole of the formula as it's written. A relative one has the largest as 100, and is null where symmetry forbids the line. Brackets give the direction of the field that is absorbed. Only the main shares of the kinetic energy are given.", "The remaining notes are on the crystal's structure and ground state.", "r²SCAN puts Cu's and Ag's filled d levels too high, so such a compound's gap is typically 0.6 to 1.1 eV too narrow, and can close."], "caution": "Some of these results are doubtful; see the notes after them.", "structure": {"cell": {"a": 14.717, "b": 4.102, "c": 9.204, "beta": 113.58}, "sites": [["Ba", "4i", 0.3298, 0, 0.8038], ["Cu", "4i", 0.3759, 0, 0.4533], ["Cd", "4i", 0.0503, 0, 0.7572], ["S", "2a", 0, 0, 0], ["S", "4i", 0.1285, 0, 0.4409], ["S", "4i", 0.3369, 0, 0.1852]], "relaxed_in": "r²SCAN", "starting_structure": "a calculated one from the Open Quantum Materials Database"}, "values": {"infrared_active_lines": 15, "strongest_line_cm-1": 188, "its_intensity_km_per_mol": 799, "total_intensity_km_per_mol": 3080, "highest_polar_longitudinal_frequency_cm-1": 306, "lines": [{"frequency_cm-1": 41, "symmetry": "Ag", "relative_intensity": null, "raman_active": true, "kinetic_energy": "Cu 33%, Ba 33%, Cd 20%"}, {"frequency_cm-1": 47, "symmetry": "Bu (⊥ b)", "relative_intensity": 6, "raman_active": false, "kinetic_energy": "Cd 61%"}, {"frequency_cm-1": 52, "symmetry": "Bg", "relative_intensity": null, "raman_active": true, "kinetic_energy": "Cd 57%"}, {"frequency_cm-1": 55, "symmetry": "Au (∥ b)", "relative_intensity": 0, "raman_active": false, "kinetic_energy": "Cu 46%, Cd 35%, S 18%"}, {"frequency_cm-1": 61, "symmetry": "Bg", "relative_intensity": null, "raman_active": true, "kinetic_energy": "Cu 59%, S 21%, Cd 21%"}, {"frequency_cm-1": 67, "symmetry": "Ag", "relative_intensity": null, "raman_active": true, "kinetic_energy": "Ba 38%, Cu 32%, Cd 26%"}, {"frequency_cm-1": 75, "symmetry": "Au (∥ b)", "relative_intensity": 2, "raman_active": false, "kinetic_energy": "Ba 52%, Cd 21%"}, {"frequency_cm-1": 79, "symmetry": "Ag", "relative_intensity": null, "raman_active": true, "kinetic_energy": "Cd 35%, Cu 34%, Ba 26%"}, {"frequency_cm-1": 80, "symmetry": "Bg", "relative_intensity": null, "raman_active": true, "kinetic_energy": "Ba 85%"}, {"frequency_cm-1": 83, "symmetry": "Bu (⊥ b)", "relative_intensity": 15, "raman_active": false, "kinetic_energy": "Cu 44%, Ba 36%"}, {"frequency_cm-1": 88, "symmetry": "Ag", "relative_intensity": null, "raman_active": true, "kinetic_energy": "Cu 56%, S 18%"}, {"frequency_cm-1": 90, "symmetry": "Bu (⊥ b)", "relative_intensity": 11, "raman_active": false, "kinetic_energy": "Cu 59%, Ba 30%"}, {"frequency_cm-1": 101, "symmetry": "Ag", "relative_intensity": null, "raman_active": true, "kinetic_energy": "Ba 44%, Cd 29%, S 16%"}, {"frequency_cm-1": 108, "symmetry": "Bu (⊥ b)", "relative_intensity": 11, "raman_active": false, "kinetic_energy": "Ba 42%, Cd 36%"}, {"frequency_cm-1": 121, "symmetry": "Ag", "relative_intensity": null, "raman_active": true, "kinetic_energy": "Cd 50%, Ba 46%"}, {"frequency_cm-1": 154, "symmetry": "Au (∥ b)", "relative_intensity": 30, "raman_active": false, "kinetic_energy": "S 88%"}, {"frequency_cm-1": 182, "symmetry": "Bu (⊥ b)", "relative_intensity": 20, "raman_active": false, "kinetic_energy": "S 89%"}, {"frequency_cm-1": 188, "symmetry": "Bu (⊥ b)", "relative_intensity": 100, "raman_active": false, "kinetic_energy": "S 69%, Cu 26%"}, {"frequency_cm-1": 208, "symmetry": "Ag", "relative_intensity": null, "raman_active": true, "kinetic_energy": "S 75%, Cu 23%", "motion": "stretches Cu–S"}, {"frequency_cm-1": 210, "symmetry": "Bu (⊥ b)", "relative_intensity": 47, "raman_active": false, "kinetic_energy": "S 89%"}, {"frequency_cm-1": 229, "symmetry": "Bu (⊥ b)", "relative_intensity": 31, "raman_active": false, "kinetic_energy": "S 78%"}, {"frequency_cm-1": 230, "symmetry": "Ag", "relative_intensity": null, "raman_active": true, "kinetic_energy": "S 83%, Cd 16%"}, {"frequency_cm-1": 231, "symmetry": "Au (∥ b)", "relative_intensity": 92, "raman_active": false, "kinetic_energy": "S 83%"}, {"frequency_cm-1": 242, "symmetry": "Bg", "relative_intensity": null, "raman_active": true, "kinetic_energy": "S 87%"}, {"frequency_cm-1": 249, "symmetry": "Ag", "relative_intensity": null, "raman_active": true, "kinetic_energy": "S 92%"}, {"frequency_cm-1": 272, "symmetry": "Bu (⊥ b)", "relative_intensity": 5, "raman_active": false, "kinetic_energy": "S 93%"}, {"frequency_cm-1": 281, "symmetry": "Ag", "relative_intensity": null, "raman_active": true, "kinetic_energy": "S 90%"}, {"frequency_cm-1": 283, "symmetry": "Bg", "relative_intensity": null, "raman_active": true, "kinetic_energy": "S 77%, Cu 23%", "motion": "stretches Cu–S"}, {"frequency_cm-1": 285, "symmetry": "Au (∥ b)", "relative_intensity": 7, "raman_active": false, "kinetic_energy": "S 78%, Cu 21%", "motion": "stretches Cu–S"}, {"frequency_cm-1": 300, "symmetry": "Bu (⊥ b)", "relative_intensity": 8, "raman_active": false, "kinetic_energy": "S 96%"}]}, "ground_state": {"method": "r²SCAN", "program": "dft", "energy_above_hull_meV_per_atom": 9, "magnetic_order": "none"}, "notes_on_the_results": {"notes": ["The second strongest line, at 231 cm⁻¹, is 92% as strong as the strongest, so a small error could make them change places.", "The Born charges, as means over directions and each element's atoms, are 2.85 for Ba, 0.59 for Cu, 2.24 for Cd and −2.27 for S. A line's dipole needn't follow from the mean Born charges, since their principal values run from 0.10 to 0.95 for Cu and from −3.26 to −1.85 for S."]}, "run_times": {"this_property": ["r²SCAN DFPT Γ-point phonons, permittivity and Born charges with their ground state (11 atoms, 108 k-points, further k-points of its own for the field's response): 80 s on 16 vCPUs (AMD EPYC)."]}}